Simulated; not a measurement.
{"step": "CH3C(CH2)OH* → CH3C(CH)OH* + H*", "face": "CoAl(110)", "about": "Part of a network of reactions for the thermal atomic layer deposition of CoAl on itself. The slab was cut from the crystal at rev-vdW-DF2's lattice (a = 2.839 Å), and is 6.2 Å thick, with its lowest 50% of atoms held and Al and Co outermost. It's the face that NiAl and RhAl have lowest in rev-vdW-DF2, and its surface energy is 5% above that of CoAl's own lowest, (210), at the middle of the film's range of chemical potentials. In rev-vdW-DF2's tests of this slab with Cl, CO and an adatom, a finer k-mesh than the energies' moved an energy of adsorption by up to 0.02 eV (0.8%), a wider cell (where the site was the same) by 0.006 eV (0.3%), and more held layers by 0.04 eV (1.9%), where the percentages are of those energies' mean size. The clean slab has no moment in rev-vdW-DF2, but r²SCAN+rVV10 has a magnetic state that is 41 meV an atom lower, which isn't used.", "method": "Plane-wave PAW DFT in our DFT code. rev-vdW-DF2 made the structures and vibrations, from starts that learned potentials proposed, and r²SCAN+rVV10, optB88-vdW and RPBE are single points on those structures. optB88-vdW is close kin to rev-vdW-DF2, so their agreement shows little, and RPBE has no dispersion, so it binds large fragments too weakly. A star marks what is adsorbed. Each fragment is alone in its cell on a clean face, where a film that grows is crowded and rough. Energies are electronic, with no zero-point energy unless they say so. The slab is Al32Co32, with its lowest 32 atoms held, in a cell of 0.91 nm² by 25 Å, with a dipole correction. Its k-mesh is 2×2 shifted for structures and 3×3 shifted for energies, which are extrapolated from a Gaussian smearing of 0.2 eV. Each energy had a search for lower electronic states. rev-vdW-DF2's also tested for a magnet, and the other methods have spin only where it found one. Wavenumbers are with the slab held still, so by the reduced mass the stretch of a bond to one of its atoms is too low, by up to about half where that atom is much the lighter. Reactants and products are each at their lowest found, and apart, from runs that aren't among those timed here. Free molecules and solids were relaxed in rev-vdW-DF2 too, in cells and meshes of their own, and each method has one cutoff for them and the slab. Atoms count as bonded within 1.22 times the sum of their covalent radii plus 0.1 Å, and hollows of different stacking aren't told apart.", "search": "The learned potential PET-MAD began 18 scans and 40 guesses with the bonds half made, and refined the lowest, which it also tried at 24 other places. Another learned potential climbed from 32 copies of the lowest tops. DFT tried 1 of the lowest paths, and a lower one may exist. Moves between sites and conformers are taken to be faster than the step. One calculator jumped between all these structures, which is the likely cause of any warning on its trajectory's energy.", "known_errors": ["Against 15 barriers of small molecules on Ru, Rh, Ir and NiAl, derived from measurements (three are those of functionals that match molecular beams, one of them RPBE), the mean absolute error was 0.41 eV (46% of the mean size) in rev-vdW-DF2, 0.50 (55%) in r²SCAN+rVV10, 0.35 (39%) in optB88-vdW and 0.16 (18%) in RPBE. On average rev-vdW-DF2 put the 7 from the gas 0.56 eV (77%) too low, the 5 splittings on the surface 0.29 eV (31%) too low and the 3 recombinations 0.28 eV (22%) too high. In rev-vdW-DF2, 29 differences between them of over 0.2 eV (0.87 on average) were 58% off, and 86% had the right sign. So rev-vdW-DF2 missed our pass mark (0.2 eV and 25%, with differences under 50% off and 85% right in sign). RPBE met it. Trends between faces are barely tested. No measured case had a halogen, a precursor or a large ligand, or was on Mo or a silicide.", "A random 162 steps were searched again on PET-MAD alone, about three times as hard and from another seed. In rev-vdW-DF2 its top was over 0.1 eV lower (about 14% of a typical barrier) in 24, and that much higher in 11. Only 10 of the lower ones were converged saddles that lead to the products, and those were at most 0.5 eV lower.", "As a test of the program alone, VASP made r²SCAN+rVV10 single points on the same structures for 1099 steps of smaller fragments without spin. Its barriers differed from our DFT code's by a mean 0.004 eV (0.6% of their mean size), and by at most 0.03."], "outcome": "The top is a saddle that was converged on DFT's forces, with a negative curvature along its mode. DFT relaxations from its two sides gave the structures before and after it. Those could stop at 0.05 eV/Å, so either may be a shelf and no true minimum.", "top_above_the_reactants_eV": {"rev-vdW-DF2": 0.23, "r²SCAN+rVV10": 0.23, "optB88-vdW": 0.26, "RPBE": 0.27, "range": "0.04 eV, 16% of their mean size (0.03 eV without RPBE)"}, "top_above_the_free_molecule_eV": {"rev-vdW-DF2": -1.34, "r²SCAN+rVV10": -1.65, "optB88-vdW": -1.18, "RPBE": -0.12, "range": "1.53 eV, 143% of their mean size (0.47 eV without RPBE)", "signs": "agree"}, "reaction_energy_eV": {"rev-vdW-DF2": -0.34, "r²SCAN+rVV10": -0.36, "optB88-vdW": -0.33, "RPBE": -0.33, "range": "0.03 eV, 9% of their mean size (0.03 eV without RPBE)", "signs": "agree"}, "rates": {"about": "By transition-state theory, at kT/h over the highest in free energy of the top and the two sides, with no tunnelling, diffusion or count of equivalent paths. Where two fragments meet, a constant is per site, and is to be multiplied by both coverages. The adsorbate's atoms vibrate harmonically on a rigid slab, with imaginary modes and those under 50 cm⁻¹ raised to that, which understates the entropy of what is loosely bound.", "°C": [200, 300, 400], "forward": {"rev-vdW-DF2_zero_point_change_to_the_top_eV": -0.12, "rev-vdW-DF2_prefactor_over_the_top_at_300_°C_per_s": "1.1e+13", "log10_rate_constant_per_s": {"rev-vdW-DF2": [11.7, 12.0, 12.2], "r²SCAN+rVV10": [11.7, 12.0, 12.2], "optB88-vdW": [11.4, 11.7, 12.0], "RPBE": [11.3, 11.7, 12.0], "range": [0.4, 0.3, 0.2], "range_without_RPBE": [0.3, 0.3, 0.2]}}, "backward": {"rev-vdW-DF2_zero_point_change_to_the_top_eV": 0.0, "rev-vdW-DF2_prefactor_over_the_top_at_300_°C_per_s": "7.1e+12", "log10_rate_constant_per_s": {"rev-vdW-DF2": [6.7, 7.8, 8.6], "r²SCAN+rVV10": [6.6, 7.7, 8.5], "optB88-vdW": [6.5, 7.7, 8.5], "RPBE": [6.5, 7.6, 8.4], "range": [0.2, 0.2, 0.2], "range_without_RPBE": [0.2, 0.1, 0.1]}}, "from_the_gas": {"about": "Of an ideal gas that is trapped at every collision, and then either leaves or takes this step, on 15 sites a nm².", "collisions_per_site_and_s_at_10_Pa": [11000.0, 9600.0, 8900.0], "log10_chance_per_collision": {"rev-vdW-DF2": [0.0, 0.0, 0.0], "r²SCAN+rVV10": [0.0, 0.0, 0.0], "optB88-vdW": [0.0, 0.0, 0.0], "RPBE": [-3.1, -3.5, -3.7], "range": [3.1, 3.5, 3.7], "range_without_RPBE": [0.0, 0.0, 0.0]}}}, "in_rev-vdW-DF2": {"apart": {"CH3C(CH2)OH*": "C to 1 Al and 2 Co; H to 1 Co; C to 1 Co; O to 1 Al", "CH3C(CH)OH*": "C to 1 Al and 2 Co; C to 1 Co; O to 1 Al", "H*": "H to 2 Co"}, "along_the_path": {"before": {"eV_against_the_top_on_the_structures_mesh": -0.24, "parting_C1–H3_Å": 1.18, "bonded": "C to 1 Al and 2 Co; H to 1 Co; C to 1 Co; O to 1 Al"}, "top": {"eV_against_the_top_on_the_structures_mesh": 0.0, "parting_C1–H3_Å": 1.65, "bonded": "C to 1 Al and 2 Co; H to 1 Co; C to 1 Co; O to 1 Al"}, "after": {"eV_against_the_top_on_the_structures_mesh": -0.48, "parting_C1–H3_Å": 2.81, "bonded": "C to 1 Al and 2 Co; H to 2 Co; C to 1 Co; O to 1 Al"}}, "at_the_top": {"bonds_to_the_slab_Å": {"C1–Co(s)": [1.97, 2.02], "C1–Al(s)": [2.21], "H3–Co(s)": [1.51], "C4–Co(s)": [2.0], "O9–Al(s)": [2.02]}, "own_bonds_Å": {"C1–C4": 1.45, "C4–C5": 1.5, "C4–O9": 1.47}, "bader_charge_e": -0.92, "bader_charges_e": {"C1": -0.56, "C4": 0.23, "C5": 0.04, "O9": -1.17}, "work_function_eV": {"clean": 5.0, "with_it": 4.21}, "d_band_centre_of_the_bonded_atoms_when_clean_eV": -0.72, "largest_move_of_a_slab_atom_Å": 0.19, "wavenumbers_cm-1": "732i 128 142 188 230 282 294 379 401 480 545 582 618 718 870 953 1016 1037 1103 1176 1328 1356 1423 1429 1867 2816 2917 2985 3023 3398", "structure_Å": "C1 0.00 0.00 1.35; H2 0.68 -0.59 2.01; H3 -1.42 -0.83 1.42; C4 -0.22 1.34 1.86; C5 0.53 1.88 3.04; H6 1.59 1.56 2.99; H7 0.09 1.51 3.98; H8 0.52 2.98 3.05; O9 -1.65 1.64 1.98; H10 -1.77 2.60 2.17; Al(s) 1.42 -0.90 -0.09; Co(s) 0.45 1.39 -0.03; Co(s) -1.11 -0.79 -0.06; Al(s) -2.10 1.54 0.02"}}, "notes": ["No barrier was sought between the gas and its adsorbed state."], "run_times": ["a search for a fragment's poses with the learned potential PET-MAD (74 atoms): 450 s on 16 vCPUs (AMD EPYC).", "a search for a step's saddles with the learned potential PET-MAD (74 atoms): 597 s on 16 vCPUs (AMD EPYC).", "rev-vdW-DF2 search for a saddle and its ends in our DFT code, with the learned potential PET-MAD choosing the steps (74 atoms): 236 s on 16 vCPUs (AMD EPYC).", "rev-vdW-DF2 relaxation of a slab in our DFT code (64 atoms): 17 s on 16 vCPUs (AMD EPYC).", "rev-vdW-DF2 single point on a slab in our DFT code, with a search for lower electronic states, 3 runs (64 to 74 atoms): 11 to 328 s each on 16 vCPUs (AMD EPYC).", "r²SCAN+rVV10 single point on a slab in our DFT code, with a search for lower electronic states, 2 runs (64 to 74 atoms): 66 to 106 s each on 16 vCPUs (AMD EPYC).", "optB88-vdW single point on a slab in our DFT code, with a search for lower electronic states, 2 runs (64 to 74 atoms): 23 to 29 s each on 16 vCPUs (AMD EPYC).", "RPBE single point on a slab in our DFT code, with a search for lower electronic states, 2 runs (64 to 74 atoms): 18 to 28 s each on 16 vCPUs (AMD EPYC).", "searches for saddles and their ends with a learned potential, and not DFT (74 atoms): 5 s on one shared H100.", "rev-vdW-DF2 force constants of an adsorbate by finite differences in our DFT code, 2 runs (74 atoms): 258 to 278 s each on 16 vCPUs (AMD EPYC)."]}